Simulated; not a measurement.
{"formula": "AgZn2AlO4", "space_group": "I-42m", "property": "lattice thermal conductivity", "of": {"temperature_K": 300}, "method": {"name": "the phonons' Boltzmann equation with three-phonon, four-phonon and isotope scattering, and wave-like tunnelling between branches, on forces from r²SCAN", "program": "The DFT code, phono3py 4.13 and FourPhonon 1.3, with our own scripts for the force constants", "known_error": "In our test of r²SCAN near 300 K on 44 crystals that are bonded in three dimensions, it lay typically 13% above single crystals' measured values and 50% above polycrystals', and one in ten was off by a factor of 2."}, "notes": ["The crystal is taken as perfectly ordered, and any mixing of its elements on one kind of site, as in a solid solution, would usually lower the conductivity, and greatly if their masses differ widely.", "The conductivity is a mean over directions, for the perfect lattice as it is at 0 K, whether or not that survives to this temperature.", "The force constants were fitted to the forces in 140 randomly displaced supercells, with Born charges found by perturbation theory with r²SCAN.", "The strongest bonds set the cubic forces' share, which says little of a loosely held atom.", "The carriers' medians are weighted by the heat that each mode carries, and that of the free path needn't be the product of the other two. These medians follow whichever modes still carry the heat, so more scattering can raise them.", "Branches are counted from the lowest at each wavevector.", "The phonons' mesh has 1,210 wavevectors, and a listed mode's share of the heat is that of all its equivalent wavevectors together. The modes nearest Γ also stand for the longer waves that the mesh misses, so their shares, and those of the lowest frequencies, depend on the mesh. The four-phonon rates are sampled at random, so the lifetime and share of a mode that is scattered mostly that way can be far off.", "Tunnelling between branches is in the conductivity, and is left out of the shares of the heat and of the medians.", "Wavevectors q are in the reciprocal axes of the conventional cell.", "The remaining notes are on the crystal's structure and ground state.", "r²SCAN puts Cu's and Ag's filled d levels too high, so such a compound's gap is typically 0.8 to 1.5 eV too narrow, and can close."], "values": {"conductivity_W_per_m_K": 4.3, "conductivity_by_axis_W_per_m_K": {"a": 4.5, "b": 4.5, "c": 3.7}, "isotopically_pure_conductivity_W_per_m_K": 4.4, "conductivity_in_100_nm_grains_W_per_m_K": 3.3, "conductivity_by_axis_within_one_100_nm_grain_W_per_m_K": {"a": 3.5, "b": 3.5, "c": 2.8}, "frequency_below_which_heat_is_carried_in_100_nm_grains_cm-1": {"50%": 91, "90%": 188}, "percent_of_heat_by_the_lowest_three_branches_in_100_nm_grains": 39, "lattice_thermal_diffusivity_mm2_per_s": 1.6, "isochoric_heat_capacity_MJ_per_m3_K": 2.65, "heat_carriers": {"median_free_path_nm": 13, "median_speed_km_per_s": 2.0, "median_lifetime_ps": 7.4, "percent_of_heat_capacity_that_carries_half_the_heat": 2.4}, "frequency_below_which_heat_is_carried_cm-1": {"50%": 72, "90%": 170}, "percent_of_heat_by_frequency_cm-1": {"0 to 25": 14, "25 to 50": 28, "50 to 75": 9, "75 to 100": 14, "100 to 125": 10, "125 to 150": 8, "150 to 175": 7, "175 to 200": 3, "200 to 225": 1, "over 225": 5}, "percent_of_heat_by_branch": {"1": 20, "2": 20, "3": 11, "4": 11, "5": 8, "6": 5, "7 to 24": 24}, "modes_that_carry_the_most_heat": [{"branch": 3, "at": "q = (1/11, 0, 0)", "equivalent_wavevectors": 4, "frequency_cm-1": 35, "speed_km_per_s": 5.4, "lifetime_ps": 23, "percent_of_heat": 3.9}, {"branch": 2, "at": "q = (1/11, 0, 0)", "equivalent_wavevectors": 4, "frequency_cm-1": 17, "speed_km_per_s": 2.5, "lifetime_ps": 94, "percent_of_heat": 3.4}, {"branch": 1, "at": "q = (1/11, 0, 0)", "equivalent_wavevectors": 4, "frequency_cm-1": 15, "speed_km_per_s": 2.4, "lifetime_ps": 98, "percent_of_heat": 3.3}, {"branch": 1, "at": "q = (1/11, 0, 1/5)", "equivalent_wavevectors": 8, "frequency_cm-1": 19, "speed_km_per_s": 1.9, "lifetime_ps": 62, "percent_of_heat": 2.6}, {"branch": 2, "at": "q = (1/11, 0, 1/5)", "equivalent_wavevectors": 8, "frequency_cm-1": 32, "speed_km_per_s": 2.8, "lifetime_ps": 27, "percent_of_heat": 2.5}, {"branch": 1, "at": "q = (2/11, 1/11, 1/5)", "equivalent_wavevectors": 16, "frequency_cm-1": 33, "speed_km_per_s": 2.3, "lifetime_ps": 23, "percent_of_heat": 2.0}, {"branch": 2, "at": "q = (2/11, 1/11, 1/5)", "equivalent_wavevectors": 16, "frequency_cm-1": 38, "speed_km_per_s": 2.5, "lifetime_ps": 18, "percent_of_heat": 1.9}, {"branch": 3, "at": "q = (0, 0, 1/5)", "equivalent_wavevectors": 2, "frequency_cm-1": 38, "speed_km_per_s": 4.3, "lifetime_ps": 24, "percent_of_heat": 1.7}], "heat_capacity_weighted_anharmonic_linewidth_percent_of_frequency": 2.4, "cubic_forces_at_classical_thermal_displacements_percent_of_harmonic": 20, "four_phonon_percent_of_heat_carrying_phonons_scattering": 23, "tunnelling_percent_of_conductivity": 5}, "structure": {"cell": {"a": 4.816, "c": 8.355}, "sites": [["Ag", "2a", 0, 0, 0], ["Zn", "4d", 0, 0.5, 0.25], ["Al", "2b", 0, 0, 0.5], ["O", "8i", 0.2025, 0.2025, 0.3679]], "relaxed_in": "r²SCAN", "starting_structure": "a calculated one from the Alexandria database"}, "ground_state": {"method": "r²SCAN", "program": "dft", "energy_above_hull_meV_per_atom": 91, "magnetic_order": "none"}, "notes_on_the_results": {"notes": ["The conductivity would be 34% higher without four-phonon scattering, and 1% lower in the relaxation-time approximation.", "Our own correction for the longest sound waves, which phono3py's mesh samples poorly, gives 10% of the conductivity.", "The grains' walls are taken to scatter every phonon. The conductivity in grains includes 0.22 W/(m K) of tunnelling, which was calculated again with the walls' scattering added to the modes' widths. The values by axis within one grain include tunnelling.", "Tunnelling isn't calculated again for the mean values without four-phonon scattering and with one isotope of each element, but is held at 0.22 W/(m K).", "By the fitted force constants, the lowest optical mode at Γ is 73 cm⁻¹, moving the atoms mostly perpendicular to c, with 55% of its kinetic energy on Ag, 33% on Zn and 12% on O; and the lowest mode of the waves that double the cell, at q = (1/2, 0, 1/2), is 48 cm⁻¹, moving the atoms mostly along c, with 92% of its kinetic energy on Ag. A mode can be low because its atoms are heavy, so these shares needn't show which atom is held most loosely.", "A separate calculation of its harmonic spectrum, by frozen waves, found no imaginary mode at its own wavevectors."]}, "run_times": {"this_property": ["Drawing of randomly displaced supercells: 2 s on 4 vCPUs (AMD EPYC).", "r²SCAN single point, 122 runs: from 11 s (24 atoms, 18 k-points) to 44 s (40 atoms, 12 k-points) on 4 vCPUs, summing to 45 min.", "r²SCAN single point, 22 runs: from 6 s (40 atoms, 16 k-points) to 24 s (40 atoms, 45 k-points) on 16 vCPUs (AMD EPYC), summing to 4.2 min.", "r²SCAN DFPT permittivity and Born charges with their ground state (8 atoms, 245 k-points, further k-points of its own for the field's response): 54 s on 4 vCPUs (AMD EPYC 9R45).", "phono3py and FourPhonon, phonon Boltzmann transport with three-phonon scattering and randomly sampled four-phonon processes, after a fit of force constants to given forces (8 atoms, 1,210 three-phonon q-points): 2.6 min on 16 vCPUs (AMD EPYC).", "Together these used 4.9 vCPU-hours."]}}